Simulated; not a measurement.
{"formula": "Zr7Sn", "space_group": "Fm-3m", "property": "optical response and colour of a metal", "method": {"name": "r²SCAN", "program": "dft", "known_error": "In our tests on 21 metals, its reflectance near 633 nm missed the measured one by 4 percentage points in the median, but by 19 to 28 in copper, TiN and AuAl₂, and in an earlier test by 38 in VN."}, "notes": ["The spectrum is that of independent particles, without local fields or spin–orbit coupling. The free electrons' damping isn't calculated, but taken as 0.1 eV. The transitions between bands are smeared by 0.1 eV, and their lifetimes, which would smooth peaks and dips, are left out.", "A reflectance is a flat surface's at normal incidence, and the colour is that of its mirror reflection in daylight. They and ε are means over polarisations. The film is free-standing and has that mean ε, and the sunlight is AM1.5G. The sphere is far smaller than the wavelength, and a value for a range is a mean over photon energy. The dip is the lowest clear local minimum from 390 to 750 nm, and its place is only rough.", "The lowest plasmon is taken as the first energy at which ε₁ rises through zero with an ε₂ under 2, or under 5 if that zero is sharp. The strongest peak of energy loss can lie far higher. Over 8 eV ε₁ often grazes zero, so the plasmon can be many eV wide, and another zero could have counted. Its energy hasn't been tested against measurement."], "structure": {"cell": {"a": 9}, "sites": [["Zr", "4a", 0, 0, 0], ["Zr", "24d", 0, 0.25, 0.25], ["Sn", "4b", 0.5, 0.5, 0.5]], "relaxed_in": "r²SCAN", "starting_structure": "a calculated one from the Alexandria database"}, "values": {"unscreened_plasma_energy_of_free_electrons_eV": 4.31, "lowest_plasmon_eV": 16.25, "interband_onset_eV": null, "reflectance_percent": {"450 nm": 54, "550 nm": 52, "633 nm": 53, "650 nm": 54}, "permittivity_at_633_nm": {"ε1": -2.0, "ε2": 16}, "dip_in_reflectance": {"wavelength_nm": 580, "reflectance_percent": 50}, "interband_ε2": {"0.5 eV": 114, "0.75 eV": 62, "1 eV": 33, "1.25 eV": 25, "1.5 eV": 24, "2 eV": 16, "3 eV": 15, "5 eV": 8.1}, "plasmonic_quality_−ε1/ε2_at_633_nm": 0.13, "colour_CIELAB": {"L*": 77, "a*": -1, "b*": -2, "C*": 2}, "sunlight_absorbed_by_an_opaque_piece_percent": 37, "daylight_through_a_10_nm_film_percent": 24, "absorption_of_a_small_sphere_in_water_um2_per_um3": {"400 to 700 nm": 15, "700 to 1350 nm": 5.3}, "mean_interband_ε2_from_800_to_2500_nm": 46}, "ground_state": {"method": "r²SCAN", "program": "dft", "energy_above_hull_meV_per_atom": 64, "magnetic_order": "none"}, "notes_on_the_results": {"notes": ["The mean ε₁ first rises through zero at 2.07 eV, but with an ε₂ of 16 that is too damped to count as a plasmon. The lowest zero that is sharp, or has little loss, is the plasmon at 16.25 eV.", "Up to 8 eV, the mean ε₂ of the transitions between bands has local peaks of 20 at 2.4 eV and 9.1 at 5.2 eV. It is already over 1 at 0.3 eV, the lowest energy that is looked at, so no onset is given. A clear window, in which it stays under 1 just above the plasmon, is looked for only where the plasmon lies under 5 eV.", "Between 0.5 and 5 eV, a small sphere of it in water absorbs with its most prominent peak at 4.84 eV, where its cross-section for each volume is 71 μm² per μm³ and ε is −2.1 + 7.0i. The sphere's plasmon needs ε₁ near −3.5 and a small ε₂."]}, "run_times": {"this_property": ["r²SCAN single point with independent-particle optics (8 atoms, 7×7×7 k-mesh, 138 bands, k·p interpolation between the k-points): 26 s on 4 vCPUs (AMD EPYC)."]}}